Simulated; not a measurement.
{"formula": "MgV2Ga4", "space_group": "I4/mmm", "property": "relaxed structure and formation energy", "method": {"name": "r²SCAN", "program": "dft", "known_error": "On magnetic metals in our tests, it missed measured formation enthalpies by 0.08 eV per atom and volumes by 2% on average. Its competing phases and elements may have used any of our builds. Put on one zero, their energies agreed within 0.13 meV per atom in nine of ten, but about one magnetic run in fifty ended in another state."}, "notes": ["A learned potential took the relaxation's first steps, and DFT finished it. No distortion of lower symmetry was looked for, except any that an order of spins or orbitals brings, so the crystal may be unstable against one.", "The hull is built from a list of measured and predicted phases of these elements, in the same method. Most of those were relaxed by a learned potential and then loosely by DFT, which in a few left the potential's cell as it was.", "In our tests the cohesive energies of 22 transition metals missed by 0.4 eV per atom on average, and a compound carries its elements' errors in proportion.", "The states at the Fermi level are averaged over about 0.1 eV.", "The formation energy is relative to hcp Mg, bcc V and α-Ga.", "Our list of phases has no other structure of this formula, so none was compared.", "r²SCAN can give a metal moments that are too large, or that the real one lacks, and can choose the wrong order."], "values": {"formation_energy_eV_per_atom": -0.278, "energy_above_hull_meV_per_atom": 0, "cohesive_energy_eV_per_atom": 3.48, "band_gap_eV": 0.0, "states_at_fermi_level_per_eV_per_atom": 0.18, "unenhanced_sommerfeld_coefficient_mJ_per_K2_per_mol_of_atoms": 0.42, "density_g_per_cm3": 6.06, "volume_Å3_per_atom": 15.86, "magnetic_order": "antiferromagnetic", "kind_of_order_is_decided_in_this_method": true, "net_moment_μB_per_formula_unit": 0.0, "dimensions_of_bonding": 3, "is_polar": false, "nearest_neighbours_Å": {"Ga–Ga": 2.63, "V–V": 2.65, "Mg–Ga": 2.72}, "neighbours": {"Mg": "12 Ga (4 at 2.72 and 8 at 3.24 Å)", "V": "2 V at 2.65 Å and 8 Ga at 2.68 Å", "Ga": "4 Ga (2 at 2.63 and 2 at 2.79 Å), 4 V at 2.68 Å and 3 Mg (1 at 2.72 and 2 at 3.24 Å)"}, "shortest_distances_of_other_pairs_Å": {"Mg–V": 3.5}, "lowest_mixture_of_other_formulas": [{"formula": "V2Ga5", "space_group": "P4/mbm", "share_of_atoms": 0.5, "formation_energy_eV_per_atom": -0.305, "structure_is_from": "the Materials Project"}, {"formula": "VGa", "space_group": "P4/mmm", "share_of_atoms": 0.286, "formation_energy_eV_per_atom": -0.301, "structure_is_by_analogy": true}, {"formula": "Mg2Ga", "space_group": "P-62c", "share_of_atoms": 0.214, "formation_energy_eV_per_atom": -0.154, "structure_is_from": "the Materials Project"}], "energy_above_that_mixture_meV_per_atom": -6}, "structure": {"cell": {"a": 6.473, "c": 5.301}, "sites": [["Mg", "2a", 0, 0, 0], ["V", "4d", 0, 0.5, 0.25], ["Ga", "8h", 0.2972, 0.2972, 0]], "relaxed_in": "r²SCAN", "before_relaxation": {"source": "a calculated one, made by putting other elements into a structure from the Materials Project or the Crystallography Open Database and relaxing it with the learned potential PET-OMat", "space_group": "I4/mmm", "cell": {"a": 6.514, "c": 5.257}, "sites": [["Mg", "2a", 0, 0, 0], ["V", "4d", 0, 0.5, 0.25], ["Ga", "8h", 0.2955, 0.2955, 0]]}}, "notes_on_the_results": {"notes": ["Its electrons could fill whole bands, but these overlap the next by at least 0.80 eV."]}, "run_times": {"relaxation_and_ground_state": ["The learned potential PET-OMat, first guess at the structure, which DFT may not use (7 atoms): 13 s on 4 vCPUs (Intel Xeon).", "r²SCAN single point, 20 runs: from 5 s (7 atoms, 7×7×7 k-mesh, light settings) to 24 s (14 atoms, 144 k-points, spin-polarised, light settings) on 4 vCPUs, summing to 4.3 min.", "r²SCAN single point, 4 runs (14 atoms, spin-polarised): from 10 s (180 k-points, light settings) to 12 s (384 k-points) on 16 vCPUs (AMD EPYC), summing to 44 s.", "r²SCAN relaxation, 5 runs (spin-polarised): from 8 s (7 atoms, 7×7×7 k-mesh, 5 steps) to 14 s (14 atoms, 160 k-points, 6 steps) on 16 vCPUs (AMD EPYC), summing to 50 s.", "r²SCAN single point with band energies (14 atoms, 384 k-points, bands at 118 k-points, spin-polarised): 21 s on 16 vCPUs (AMD EPYC).", "Together these used 49 vCPU-minutes."]}}